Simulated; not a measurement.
{"formula": "C6H3Cl2OTl", "space_group": "P2_1/c", "property": "point defect", "of": {"defect": "C vacancy", "site": ["C", "4e", 0.4622, 0.194, 0.6004]}, "method": {"name": "r²SCAN+rVV10 supercell at one k-point, searched from several starting structures in PBEsol, corrected for its size, and set against HSE06's band edges", "program": "VASP 6.6.1, with our DFT code for the band edges and the permittivity, and pydefect 0.10.1 for the correction"}, "notes": ["The remaining notes are on the crystal's structure and ground state.", "The gap in r²SCAN+rVV10 is typically 20 to 30% too narrow, by our tests.", "With spin–orbit coupling a gap in r²SCAN+rVV10 is usually too narrow, so it needn't be nearer the real one than the gap without."], "caution": "Some of these results are doubtful; see the notes after them.", "structure": {"cell": {"a": 3.808, "b": 19.86, "c": 9.657, "beta": 94.3}, "sites": [["Tl", "4e", 0.24, 0.0747, 0.0988], ["H", "4e", 0.1439, 0.6797, 0.5725], ["H", "4e", 0.2098, 0.1124, 0.4858], ["H", "4e", 0.4064, 0.2311, 0.5197], ["C", "4e", 0.2848, 0.6643, 0.6691], ["C", "4e", 0.3582, 0.7107, 0.7741], ["C", "4e", 0.3549, 0.1275, 0.5816], ["C", "4e", 0.3863, 0.5963, 0.6866], ["C", "4e", 0.4293, 0.0803, 0.6851], ["C", "4e", 0.4622, 0.194, 0.6004], ["O", "4e", 0.3197, 0.5519, 0.5871], ["Cl", "4e", 0.2097, 0.7068, 0.2471], ["Cl", "4e", 0.282, 0.5021, 0.1583]], "relaxed_in": "r²SCAN+rVV10", "starting_structure": "a measured one from the Crystallography Open Database"}, "values": {"host_band_gap_eV": 3.78, "stable_charges": [1, 0], "further_charges_may_be_stable": true, "transition_levels": [{"charges": "+1/0", "above_valence_band_eV": 0.43, "below_conduction_band_eV": 3.35}], "formation_energy_with_fermi_level_at_valence_band_top_eV": {"+2": 1.22, "+1": 0.36, "0": 0.8}, "formation_energy_with_fermi_level_in_mid_gap_eV": 0.8, "growth_for_these_energies": {"chemical_potentials_from_elements_at_0_K_eV": {"C": 0.0}, "in_equilibrium_with": ["the phases into which the crystal would decompose, in its place", "elemental C", "solid (H₃O)Cl from the Materials Project", "solid (H₃O)Cl·2H₂O from the Materials Project"]}, "unpaired_electrons": {"+1": 1, "0": 0}, "capture_of_a_carrier": {"charge_before": 1, "captures": "electron", "zero_phonon_line_eV": 3.35, "relaxation_energy_eV": 0.53, "mean_phonon_energy_meV": 125, "huang_rhys_factor": null, "classical_barrier_to_nonradiative_capture_eV": 3.71, "emission_peak_if_radiative_eV": 2.82, "emission_width_at_300_K_eV": 0.61}}, "ground_state": {"method": "r²SCAN+rVV10", "program": "our DFT code", "energy_above_hull_meV_per_atom": 339, "magnetic_order": "none"}, "notes_on_the_results": {"notes": ["Charges from +2 to −2 were calculated, in a supercell of 156 atoms whose images lie 10.6 Å apart. There, at one mean-value k-point, away from Γ, VASP relaxed ten defect structures with PBEsol, and then, with r²SCAN+rVV10, the best at each charge that the defect held. A relaxation stops, often at its first step in the second functional, once it is predicted to gain under 4 meV more in the first or 8 meV in the second, and that gain is counted. One that runs out of steps may have up to 50 meV left. The size correction (after Kumagai and Oba) uses a static permittivity taken as 4.3 to 5.6 by axis. In our DFT code's perturbation theory with r²SCAN a polar vibration is too near zero in frequency to fix the permittivity, and that vibration is taken as real and very soft. Of three sites it is on the one that is lowest at a charge of 0, by 0.01 and 0.24 eV in PBEsol. Its other charges were started only there, and on another site its levels may differ. Of the six sites that C has, only three were calculated.", "Aligned by the mean electrostatic potential, HSE06's valence-band top lies 0.34 eV below r²SCAN+rVV10's, and its conduction-band bottom 0.28 eV above r²SCAN+rVV10's, whose gap is 3.16 eV with the supercell's settings. These values leave out spin–orbit coupling, which narrows the ground state's gap by 0.20 eV. Unless it is said below, a deep level stays put while those edges move, so its depth changes by that edge's shift.", "At a charge of 0, one H atom nearby moves 1.9 Å, into the empty site, and then has 1 C at 1.10 Å, while one other H atom moves 1.5 Å towards the site, and 3 atoms have between them formed 1 C–H bond of 1.10 Å and 1 C–C bond of 1.50 Å. At a charge of +1, with one unpaired electron and 46% of the atoms' spin on one C, one H atom nearby moves 1.7 Å, into the empty site, and then has 1 C at 1.10 Å, while one other H atom moves 1.6 Å towards the site, and 3 atoms have between them formed 1 C–H bond of 1.10 Å and 1 C–C bond of 1.50 Å. At a charge of −2, one H atom nearby moves 1.7 Å away from the site, and then has 1 H at 1.76 Å and 1 Tl at 1.96 Å, while one other H atom moves 1.7 Å towards the site, and two C have formed a bond of 1.40 Å.", "By these energies the crystal can't form from Cl₂, H₂ and O₂ at 1000 K and 1 bar (−1.20 eV for Cl, −0.71 eV for H and −1.10 eV for O), so, of the growths that its competing phases allow, the one that needs the least of those gases is taken, whether or not it is the best. These energies put the crystal 339 meV per atom above its competing phases of other formulas, so it is taken as level with them, which narrows the chemical potentials' range or fixes them.", "At a charge of +1 the defect can capture an electron from the conduction-band bottom, which frees 3.35 eV. The atoms then move, by 3.6 amu^½ Å in mass-weighted distance, and give 0.53 eV to phonons, so the emission peaks at 2.82 eV. Of that relaxation, 0.15 eV is the correction for the cell's size, mostly for the ions' polarisation beyond it. The motion and its forces are only those within the cell. By the forces that set off that motion, the phonons' mean energy is 125 meV, and so the Huang–Rhys factor is 4.3. That makes the band 0.61 eV wide at half its height in the cold, and 0.61 eV at 300 K. The two states' parabolas cross 3.7 eV up, which is the classical barrier to capture without light. Any error in HSE06's gap passes into these energies. Stiff modes rule the phonons' mean energy, and far softer ones the atoms' motion, so that Huang–Rhys factor can't be trusted. The electron is taken from its band's edge, though by this method it first traps itself in this crystal, by 0.36 eV, which would lower the zero-phonon line by as much. In our tests in GaN, this method's emission peaks were 0.15 to 0.9 eV too low.", "At a charge of −2, but for the move of the conduction-band bottom to HSE06's, electrons are bound hardly more deeply than in the perfect crystal, if at all, and may lie on the host. So that charge isn't counted. A separate search, for the crystal's doping limits, found this defect lower, with a formation energy at the valence-band top of 2.31 eV at a charge of −1 and 5.41 eV at −2, though perhaps on another site. So a stable charge or a level may be missing or wrong here. Whether a charge more negative than 0 is stable isn't known, since that turns on an energy that this method can't give.", "These numbers aren't settled, and are only for information. With the Fermi level at the valence-band top, the formation energy came out at 5.77 eV at a charge of −1 and 8.26 eV at −2. Counted from the valence-band top, the runs put the level (0/−2) at 3.73 eV.", "No growth is in equilibrium with so unstable a crystal. Its own atoms' chemical potentials are on average 0.34 eV higher than those that are used, and one element's may be many times that, which would shift the formation energies, but not the levels.", "At a charge of +2, where it isn't stable, the last carriers may be the band's own, which only so small a cell holds near the defect. By this method, the last hole at a charge of +1 is bound hardly more deeply, if at all, than one that traps itself in the perfect crystal, which gains 0.31 eV with its self-interaction avoided. So it may belong or pass to the host, and that charge may not be stable. Only the nearest neighbours are listed, so longer bonds may be left out. In such a compound of Tl, HSE06's gap may be too wide as well as too narrow, and the levels' depths err with it. The edges' error also passes into the formation energies of charged states, and of those with a shallow or localised carrier."], "on_the_method": {"known_error": "This sort of defect wasn't checked systematically, but donors' levels deeper than 0.1 eV were 0.4 eV from measured ones on average, and anion vacancies' 0.6 eV; formation energies were 0.5 eV off for Schottky and Frenkel pairs, nearly all in halides, and a like calculation of neutral oxygen vacancies was 0.8 eV off."}}, "run_times": {"this_property": ["Our DFT code, r²SCAN single point, 2 runs (52 atoms): 10 s (16 k-points) and 22 s (54 k-points) on 16 vCPUs (AMD EPYC).", "Our DFT code, r²SCAN single point with band energies, 4 runs (52 atoms): from 15 s (28 k-points, bands at 4 k-points) to 24 s (16 k-points, bands at 48 k-points) on 16 vCPUs (AMD EPYC), summing to 81 s.", "Our DFT code, HSE06 single point with band energies (52 atoms, 10 k-points, bands at 5 k-points): 3.8 min on 32 vCPUs (AMD EPYC).", "Our DFT code, r²SCAN DFPT Γ-point phonons, permittivity and Born charges with their ground state (52 atoms, 16 k-points, further k-points of its own for the field's response): 4.2 min on 16 vCPUs (AMD EPYC).", "pydefect, finite-size charge corrections, 12 runs: 2 to 5 s each on 4 vCPUs, summing to 38 s.", "Its runs, timed or not, include those on the perfect crystal, and any on an element, but not those behind its hull of competing phases."]}}